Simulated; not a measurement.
{"formula": "Pt2NiSn", "space_group": "I4/mmm", "property": "band gap", "method": {"name": "HSE06, without phonons or spin–orbit coupling", "program": "dft", "known_error": "In our tests HSE06 closed several narrow gaps, of up to 0.3 eV, and an optical one of 0.75 eV. A zero can also be false where the real crystal has a lower symmetry."}, "caution": "Some of these results are doubtful; see the notes after them.", "values": {"band_gap_eV": 0.0, "sizes_of_the_largest_moments_within_atomic_spheres_μB": {"Ni": 1.13}}, "structure": {"cell": {"a": 4.003, "c": 7.567}, "sites": [["Pt", "4d", 0, 0.5, 0.25], ["Ni", "2a", 0, 0, 0], ["Sn", "2b", 0, 0, 0.5]], "relaxed_in": "r²SCAN", "starting_structure": "a calculated one from the Alexandria database"}, "ground_state": {"method": "r²SCAN", "program": "dft", "energy_above_hull_meV_per_atom": 60, "band_gap_eV": 0.0, "band_gap_with_spin_orbit_eV": 0.0, "magnetic_order": "antiferromagnetic", "kind_of_order_is_decided_in_this_method": false}, "notes_on_the_results": {"notes": ["HSE06's run for the gap ends with other moments than the ground state's: the net moment per formula unit goes from 0.00 to 0.36 μB.", "The remaining notes are on the crystal's structure and ground state.", "Another structure of this formula, one built by analogy with a form of Pt₂NiGe, in space group P4/mmm, lies 40 meV per atom below the crystal.", "The magnetic order is undecided, since the lowest states are too close to rank with confidence. Only some starts reach its moments, and DFT often gives such a metal moments that the real one lacks, so this one's may not be real."]}, "run_times": {"this_property": ["HSE06 single point with band energies (8 atoms, 128 k-points, bands at 5 k-points, spin-polarised): 15 min on 16 vCPUs (Intel Xeon).", "HSE06 single point (8 atoms, 128 k-points, spin-polarised): 6.2 min on 16 vCPUs (Intel Xeon).", "Together these used 5.7 vCPU-hours."]}}